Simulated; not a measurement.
{"formula": "Nb2Rh2InSb", "space_group": "I-42d", "property": "Seebeck coefficient against doping and temperature", "of": {"carriers": "electrons"}, "method": {"name": "Boltzmann equation at a constant relaxation time, on r²SCAN's bands with spin–orbit coupling", "program": "The DFT code and BoltzTraP2 26.3.1", "known_error": "In our tests on 18 doped crystals with gaps under 1 eV in r²SCAN, it missed 76 measured coefficients by 24 μV/K in the median, and nine in ten by under 100."}, "notes": ["BoltzTraP2 interpolated the bands from 103 k-points that symmetry leaves distinct, and misses further points near the edges by about 1 meV.", "In an intermetallic compound of a transition metal, HSE06 can make the gap far too wide.", "Each mass is that of one parabolic band with as many electrons and the same conductivity or Seebeck coefficient. Those are of the electrons alone, and count the undoped crystal's own among them.", "The values without an axis are for grains of all orientations side by side.", "While one sign of carrier conducts, the coefficient depends on how the relaxation time changes with energy, and not on its length. The second set of values has scattering in proportion to the density of states, which in doped crystals missed measurements by more, nearly always falling short, and sometimes had the wrong sign.", "The highest power factor is sought among the dopings of 10¹⁷ to 10²¹ per cm³ that give the coefficient the carriers' own sign, and leave the Fermi level within 0.5 eV of the gap.", "Doping only moves the Fermi level in the static crystal's bands, which is crude at 10²¹ per cm³. Phonon drag and polarons are left out, and whether the crystal can be so doped or so heated isn't calculated.", "The remaining notes are on the crystal's structure and ground state.", "In an intermetallic compound, boride, carbide or silicide of a transition metal, the gap in r²SCAN can be too wide as well as too narrow."], "caution": "Some of these results are doubtful; see the notes after them.", "structure": {"cell": {"a": 6.16, "c": 12.345}, "sites": [["Nb", "8c", 0, 0, 0.2467], ["Rh", "8d", 0.2591, 0.25, 0.125], ["In", "4a", 0, 0, 0], ["Sb", "4b", 0, 0, 0.5]], "relaxed_in": "r²SCAN", "starting_structure": "a calculated one from the Open Quantum Materials Database"}, "values": {"net_doping_per_cm3": [1e+18, 1e+19, 1e+20, 1e+21], "seebeck_coefficient_microvolt_per_K": {"300 K": [-434, -249, -102, -22], "600 K": [-395, -350, -173, -49], "900 K": [-74, -280, -226, -82]}, "seebeck_coefficient_with_scattering_by_density_of_states_microvolt_per_K": {"300 K": [-323, -150, -48, 7], "600 K": [-288, -257, -99, 11], "900 K": [-30, -195, -144, -4]}, "seebeck_coefficient_by_axis_microvolt_per_K": {"a": {"300 K": [-422, -239, -98, -27], "600 K": [-365, -346, -173, -55], "900 K": [-27, -257, -228, -88]}, "c": {"300 K": [-481, -286, -111, -4], "600 K": [-493, -364, -174, -27], "900 K": [-278, -352, -219, -65]}}, "conductivity_over_relaxation_time_1e18_per_ohm_m_s": {"300 K": [0.087, 0.84, 7.2, 37], "600 K": [0.093, 0.69, 6.2, 34], "900 K": [0.5, 0.74, 5.0, 29]}, "conductivity_over_relaxation_time_by_axis_1e18_per_ohm_m_s": {"a": {"300 K": [0.1, 0.99, 7.9, 44], "600 K": [0.11, 0.78, 6.8, 40], "900 K": [0.61, 0.84, 5.5, 33]}, "c": {"300 K": [0.051, 0.54, 6.0, 24], "600 K": [0.065, 0.53, 5.1, 23], "900 K": [0.28, 0.52, 3.9, 20]}}, "undoped_seebeck_coefficient_microvolt_per_K": {"300 K": -89, "600 K": -50, "900 K": -35}, "undoped_seebeck_coefficient_with_scattering_by_density_of_states_microvolt_per_K": {"300 K": 35, "600 K": 24, "900 K": -1}, "undoped_seebeck_coefficient_by_axis_microvolt_per_K": {"a": {"300 K": -27, "600 K": 11, "900 K": 13}, "c": {"300 K": -449, "600 K": -336, "900 K": -254}}, "undoped_conductivity_over_relaxation_time_1e18_per_ohm_m_s": {"300 K": 0.00023, "600 K": 0.059, "900 K": 0.49}, "undoped_conductivity_over_relaxation_time_by_axis_1e18_per_ohm_m_s": {"a": {"300 K": 0.0003, "600 K": 0.073, "900 K": 0.61}, "c": {"300 K": 0.0001, "600 K": 0.031, "900 K": 0.27}}, "undoped_carriers_of_each_sign_per_cm3": {"300 K": 1400000000000000.0, "600 K": 4.5e+17, "900 K": 4.9e+18}, "fermi_level_above_the_conduction_band_bottom_eV": {"300 K": [-0.05, 0.01, 0.11, 0.34], "600 K": [-0.18, -0.06, 0.08, 0.32], "900 K": [-0.22, -0.16, 0.02, 0.28]}, "conductivity_mass_in_electron_masses": {"300 K": [0.32, 0.33, 0.39, 0.75], "600 K": [0.4, 0.41, 0.45, 0.83], "900 K": [0.52, 0.53, 0.57, 0.98]}, "seebeck_mass_in_electron_masses": {"300 K": [0.63, 0.67, 0.79, 0.73], "600 K": [0.76, 0.77, 0.82, 0.82], "900 K": [0.85, 0.85, 0.87, 0.96]}, "highest_power_factor_over_relaxation_time_1e10_W_per_m_K2_s": {"300 K": 7.7, "600 K": 19, "900 K": 29}, "doping_at_that_power_factor_per_cm3": {"300 K": 6e+19, "600 K": 1e+20, "900 K": 2e+20}, "seebeck_coefficient_at_that_power_factor_microvolt_per_K": {"300 K": -128, "600 K": -150, "900 K": -163}, "gap_of_these_bands_eV": 0.44}, "ground_state": {"method": "r²SCAN", "program": "dft", "energy_above_hull_meV_per_atom": 0, "magnetic_order": "none"}, "notes_on_the_results": {"notes": ["The undoped crystal's own electrons and holes change the coefficient by 10 μV/K or more up to 10¹⁸ per cm³ at 600 K and up to 10¹⁹ at 900 K, and the second set's often at heavier doping and lower temperature too. Those values hang on the gap, and on giving electrons and holes the same relaxation time. HSE06 gives these bands a gap of 0.82 eV.", "The bands have a gap of 0.44 eV, against a gap of 0.48 eV without spin–orbit coupling.", "Within 0.3 eV of their bottom, the conduction bands have minima at Γ (one valley) and at the zone-boundary point k = (0, 0, 1) (one valley, shared by 2 bands, 0.04 eV higher). Here k is in the reciprocal axes of the conventional cell. Valleys with a barrier of under 15 meV between them count as one.", "The undoped values hang on the gap, and the coefficient above all on the assumption that electrons and holes have the same relaxation time. At 300 and 600 K the two sets disagree even in its sign, so the bands alone don't settle it. At 300 K they hold only for a perfect crystal, since a real one's defects can outnumber so few carriers."]}, "run_times": {"this_property": ["r²SCAN+SOC single point with band energies, 3 runs (12 atoms, 75 k-points): from 20 s (bands at 27 k-points) to 38 s (bands at 55 k-points) on 16 vCPUs (AMD EPYC), summing to 84 s.", "BoltzTraP2, band interpolation and Boltzmann transport (12 atoms, 32 bands, 103 irreducible k-points): 7 s on 4 vCPUs (AMD EPYC).", "BoltzTraP2, band interpolation and search for valleys (12 atoms, 32 bands, 103 irreducible k-points): 2 s on 4 vCPUs (AMD EPYC).", "Together these used 23 vCPU-minutes."]}}